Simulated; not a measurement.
{"formula": "Na2NbF7", "space_group": "C2/c", "property": "spin–orbit splittings at the band edges", "method": {"name": "r²SCAN with spin–orbit coupling", "program": "dft", "known_error": "In our tests on 11 semiconductors with no atom heavier than tellurium, r²SCAN's split-off energies were typically 5% under the measured ones (in Carrier and Wei, arXiv:cond-mat/0403409), while its gaps are usually too narrow, and its spin splittings have had only one test against measurement (Sakano et al., arXiv:1205.3005)."}, "notes": ["The bands, and so the gap, were made self-consistent with spin–orbit coupling, with no atom moved.", "The crystal has an inversion, which with time reversal keeps every level twofold, so no band's spins are split.", "Coordinates of k are in the reciprocal axes of the conventional cell.", "The remaining notes are on the crystal's structure and ground state.", "The gap of a halide in r²SCAN is typically 25 to 35% too narrow, by our tests."], "structure": {"cell": {"a": 12.255, "b": 6.227, "c": 8.457, "beta": 126.19}, "sites": [["Na", "8f", 0.1863, 0.0806, 0.2866], ["Nb", "4e", 0, 0.6207, 0.25], ["F", "4e", 0, 0.9432, 0.25], ["F", "8f", 0.0801, 0.3182, 0.0229], ["F", "8f", 0.1215, 0.3751, 0.3833], ["F", "8f", 0.1633, 0.2974, 0.7721]], "relaxed_in": "r²SCAN", "starting_structure": "a calculated one from the Alexandria database"}, "values": {"r²SCAN_gap_without_the_coupling_eV": 5.45, "r²SCAN_gap_with_the_coupling_eV": 5.45, "valence_top_at": "near k = (0, 0.5, 0)", "conduction_bottom_at": "near k = (0.38, 0.51, −0.38)", "valence_spin_splitting_meV": 0, "valence_spin_splitting_coefficient_α_eV_Å": 0, "conduction_spin_splitting_meV": 0, "conduction_spin_splitting_coefficient_α_eV_Å": 0}, "ground_state": {"method": "r²SCAN", "program": "dft", "energy_above_hull_meV_per_atom": 4, "magnetic_order": "none"}, "notes_on_the_results": {"notes": ["Without the coupling, neither edge is a threefold level that lies clear of the other bands, so no split-off energy is given."]}, "run_times": {"this_property": ["r²SCAN+SOC single point with band energies (20 atoms, 36 k-points, with a search for the band edges over many further k-points): 15 s on 16 vCPUs (AMD EPYC)."]}}